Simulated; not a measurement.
{"formula": "Ni6GaSi", "space_group": "P4/mmm", "property": "optical response and colour of a metal", "method": {"name": "r²SCAN", "program": "dft", "known_error": "In our tests on 21 metals, its reflectance near 633 nm missed the measured one by 4 percentage points in the median, but by 19 to 28 in copper, TiN and AuAl₂, and in an earlier test by 38 in VN."}, "notes": ["The spectrum is that of independent particles, without local fields or spin–orbit coupling. The free electrons' damping isn't calculated, but taken as 0.1 eV. The transitions between bands are smeared by 0.1 eV, and their lifetimes, which would smooth peaks and dips, are left out.", "A reflectance is a flat surface's at normal incidence, and the colour is that of its mirror reflection in daylight. They and ε are means over polarisations. The film is free-standing and has that mean ε, and the sunlight is AM1.5G. The sphere is far smaller than the wavelength, and a value for a range is a mean over photon energy.", "These are the figures of the magnetic order that is given, and can change much with that order. The plasma energy and colour can be far off if the moments are false.", "The lowest plasmon is taken as the first energy at which ε₁ rises through zero with an ε₂ under 2, or under 5 if that zero is sharp. The strongest peak of energy loss can lie far higher. Over 8 eV ε₁ often grazes zero, so the plasmon can be many eV wide, and another zero could have counted. Its energy hasn't been tested against measurement."], "caution": "The crystal's structure or ground state is in some doubt; see the notes after the results.", "structure": {"cell": {"a": 3.503, "c": 7.001}, "sites": [["Ni", "1a", 0, 0, 0], ["Ni", "1b", 0, 0, 0.5], ["Ni", "4i", 0, 0.5, 0.2582], ["Ga", "1c", 0.5, 0.5, 0], ["Si", "1d", 0.5, 0.5, 0.5]], "relaxed_in": "r²SCAN", "starting_structure": "a calculated one from the Materials Project"}, "values": {"unscreened_plasma_energy_of_free_electrons_eV": 2.69, "least_unscreened_plasma_energy_over_polarisations_eV": 2.57, "polarisation_of_plasmon_and_onset": "none, as they are those of the mean ε", "lowest_plasmon_eV": 19.08, "interband_onset_eV": null, "reflectance_percent": {"450 nm": 64, "550 nm": 68, "633 nm": 69, "650 nm": 70}, "permittivity_at_633_nm": {"ε1": -14, "ε2": 27}, "interband_ε2": {"0.5 eV": 28, "0.75 eV": 71, "1 eV": 81, "1.25 eV": 68, "1.5 eV": 49, "2 eV": 26, "3 eV": 8.5, "5 eV": 7.5}, "plasmonic_quality_−ε1/ε2_at_633_nm": 0.51, "colour_CIELAB": {"L*": 86, "a*": -2, "b*": 4, "C*": 4}, "sunlight_absorbed_by_an_opaque_piece_percent": 32, "daylight_through_a_10_nm_film_percent": 18, "width_of_hyperbolic_range_eV": 0.0, "absorption_of_a_small_sphere_in_water_um2_per_um3": {"400 to 700 nm": 17, "700 to 1350 nm": 2.5}, "mean_interband_ε2_from_800_to_2500_nm": 64}, "ground_state": {"method": "r²SCAN", "program": "dft", "energy_above_hull_meV_per_atom": 0, "magnetic_order": "ferromagnetic"}, "notes_on_the_results": {"notes": ["The free electrons' plasma energy is 2.69 eV (2.7 across c and 2.6 along c). The mean ε₁ first rises through zero at 0.31 eV, but with an ε₂ of 45 that is too damped to count as a plasmon. The lowest zero that is sharp, or has little loss, is the plasmon at 19.08 eV.", "Up to 8 eV, the mean ε₂ of the transitions between bands has local peaks of 81 at 1.0 eV and 8.2 at 4.5 eV. It is already over 1 at 0.3 eV, the lowest energy that is looked at, so no onset is given. A clear window, in which it stays under 1 just above the plasmon, is looked for only where the plasmon lies under 5 eV.", "Between 0.5 and 5 eV, a small sphere of it in water absorbs with its most prominent peak at 3.75 eV, where its cross-section for each volume is 51 μm² per μm³ and ε is −1.2 + 6.8i for the polarisation that absorbs most. The sphere's plasmon needs ε₁ near −3.5 and a small ε₂.", "From 5.59 eV to 5.65 eV, ε₁ is negative for one polarisation and positive for another. But to count as hyperbolic it has to be larger in size than ε₂ in both, and no such range is 0.05 eV wide. Within that stretch it comes nearest at 5.60 eV, where ε is 0.17 + 7.7i across c and −0.01 + 7.8i along c.", "The remaining notes are on the crystal's structure and ground state.", "DFT often gives a metal weak moments that the real one lacks, so this one's may not be real."]}, "run_times": {"this_property": ["r²SCAN single point with independent-particle optics (8 atoms, 980 k-points, 245-point k-mesh for the optics, 125 bands, k·p interpolation between the k-points, spin-polarised): 2.2 min on 4 vCPUs (AMD EPYC)."]}}